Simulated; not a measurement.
{"formula": "PdPt5Bi", "space_group": "P4/mmm", "property": "Bader charges", "method": {"name": "r²SCAN, with Bader's analysis of the density", "program": "our DFT code", "known_error": "In our tests on over 100 crystals, our DFT code's and VASP's mean charges of an element differed by 0.01 e in the median, and by about 0.3 e at most, in perchlorates, where our DFT code's match a calculation with all the electrons."}, "notes": ["Sites are numbered by element in the order of the structure's list, and are given only where an element's atoms differ by 0.05 e or more.", "A Bader charge is not an oxidation state: in a salt it's usually smaller, and in an alloy it also counts how the atoms share the space.", "Our own script averages the atoms' charges, and gives any maximum of the density on a bond between two like atoms of a non-metal or metalloid to those atoms.", "Electrons between the atoms, as in an electride, count as an atom's unless the density has a maximum there.", "The values leave out spin–orbit coupling."], "values": {"mean_charges_e": {"Pd": 0.19, "Pt": -0.22, "Bi": 0.91}, "charges_of_unlike_sites_e": {"Pt1": -0.08, "Pt2": -0.25}, "mean_basin_volumes_Å3": {"Pd": 13.6, "Pt": 17.9, "Bi": 20.4}}, "structure": {"cell": {"a": 3.878, "c": 8.2}, "sites": [["Pd", "1a", 0, 0, 0], ["Pt", "1c", 0.5, 0.5, 0], ["Pt", "4i", 0, 0.5, 0.2482], ["Bi", "1d", 0.5, 0.5, 0.5]], "relaxed_in": "r²SCAN", "starting_structure": "a calculated one from the Alexandria database"}, "ground_state": {"method": "r²SCAN", "program": "our DFT code", "energy_above_hull_meV_per_atom": 56, "magnetic_order": "none"}, "run_times": {"this_property": ["Our DFT code, r²SCAN single point with Bader charges (7 atoms, 726 k-points): 17 s on 4 vCPUs (Intel Xeon)."]}}